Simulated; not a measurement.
{"film": "amorphous In–Ga–Zn oxide (In:Ga:Zn = 2:3:1)", "defect": "one added H", "series": "Added H atoms in amorphous In–Ga–Zn oxide (In:Ga:Zn = 2:3:1), from site to site", "method": "Plane-wave PAW DFT in our DFT code, at the one k-point (¼, ¼, ¼) and at the film's own fixed lattice. r²SCAN found the structures, with the middle of a smooth cutoff at 330 eV in the searches and then at 540 eV. HSE06, DD-PBE0 and HISS are single points at those structures, at 510 eV. DD-PBE0 has 1/ε∞ = 0.282 of exact exchange, by the film's calculated ε∞, and HISS is a double range-separated hybrid. An even number of electrons was relaxed without spin, and then tested for a lower magnetic state in r²SCAN, but in the hybrids only at saddles with a narrow gap. \"HSE06, relaxed\" is no single point, but has each structure converged again in HSE06. At each charge DFT relaxed starting structures about the site, and for a full shell that stayed there a learned potential proposed more. The lowest form at the site was taken, which needn't be the lowest in the cell. Where hops were searched, it then settled, step by step, into any lower minimum that it reaches with its electrons kept, either over less than 0.2 eV or, if that minimum is no hop away, by a way no higher than its lowest hop. Values are for the settled form unless they say otherwise. H was searched throughout one sphere, of radius 3.5 Å about an O, so its forms lie at different places. At +1 it's a hydroxyl. At −1 it was searched as H⁻ on metal, and separately as a hydroxyl beside two electrons that metals trap within 4.2 Å of the H, and a level takes the lower of those in each method unless it says otherwise. That second search mostly began by drawing two metals together as the O between them made way. It had no learned potential, hops or settling, so how fast its form arises is unknown, and charge 0 wasn't started from it. A hop moves an O or H by over 1.5 Å to another site, or changes what an H is bonded to. It keeps any trapped electrons at every minimum and saddle on its way, and in r²SCAN has a barrier back of at least 0.15 eV. Its barrier is r²SCAN's highest saddle over the start, with no zero-point energy or correction for images. Where it has several, those within 0.1 eV of that one were tested too, and some lower ones, as where its prefactor is large. Its rate adds the waiting time over any of them that lengthens the wait by a quarter or more in some method. An untested one may still be the slowest. A rate is along that one way, and counts no time in any minimum but the start. A hop's end may fall further. A single hop may be undone, so these aren't the activation energies of diffusion. Climbing-image nudged elastic bands (NEBs) ran towards the likeliest neighbouring minima. A saddle was sought at each hump, and any that converged was relaxed down both sides, until saddles, or NEBs with no hump, joined the two ends, or a few rounds had run. The lowest hops found are given, with each sort of end in turn. Rates are from harmonic transition-state theory with quantum modes and no thermal expansion, times Skodje and Truhlar's tunnelling factor for a parabolic barrier. A prefactor is one saddle's rate divided by exp(−barrier/kT), so it includes the zero-point energy, which the barrier leaves out. Every method's rate has r²SCAN's prefactor, in which any other mode within 15 cm⁻¹ of zero counts as 15. The modes are the whole cell's, at the lower cutoff. Structures and charges are r²SCAN's. In, Ga and Zn count as bonded to O within 2.65, 2.35 and 2.5 Å, and to H within 2.45, 2.2 and 2.25. A bond to O is broken or made if it passes that by 0.15 Å on both sides. Coordinates are in Å from the O, the vacant site, the H or the middle of two H.", "film's_making": "The film is modelled by 8 cubic, periodic and stoichiometric cells of 174 atoms, with no surface and no hydrogen of their own. A learned potential cooled each from a melt, at 10 K/ps from 1,900 to 700 K, at no pressure. r²SCAN relaxed the cells to zero pressure, though a cube keeps a shear stress of about 1 GPa, and aged them: it put a vacancy (neutral, and +2) or a proton at each O, or a hydride beside each metal atom, relaxed, undid that and relaxed again, and kept any form that was over 0.04 eV lower with no O–O or metal–metal bond. A wider search can still find lower ones. A sputtered or ALD film isn't made so, and its structure may differ.", "known_errors": "At 34 sites r²SCAN's search was repeated with twice the effort and another seed. Of their 50 lowest barriers, 37 stayed within 0.05 eV. The rest moved by a median of 24%, and three several-fold, mostly as the defect began in another form. At the full cutoff and with opposite finite differences, 12 hops' r²SCAN prefactors moved by 0.08 of a decade (root mean square; 20%), but the harmonic approximation itself wasn't tested. Converged again in cells eight times as large, in r²SCAN at the lower cutoff, 61 barriers moved by 0.10 eV (root mean square; 12% of their mean), and most where the defect rearranges the film widely. Nine more had saddles whose filled level lay over r²SCAN's conduction edge or within 0.3 eV of it, and at least four of those ionised. Even with their electrons kept at the defect, the nine fell by 25% on average (17% in HSE06 at those structures), and two by over 75%. At the same structures, 31 r²SCAN barriers differed in VASP by 0.05 eV (root mean square; 6%). Against the RPA at the same structures, 36 barriers of defects with H were on average 12% lower in r²SCAN, and 7 to 8% in HSE06 and DD-PBE0, while HISS's scattered by 12%. For 24 of bare vacancies, the root mean square difference was 5% in HSE06 and DD-PBE0, 10% in r²SCAN and 14% in HISS. ", "lab_check": "We found no measurement of single hops in a film, or of H⁻'s, so only H⁺'s long-range diffusion was tested. For H⁺ in crystalline In₂O₃, HSE06's diffusivity at 450 °C was 6 times the measured one, within our bar of 30 times, but its activation energy was 44% (0.21 eV) too high, which misses our bar of 25%. In amorphous InGaZnO₄, HSE06's diffusivity (a geometric mean of eight cells) was off from four measured ones by a factor of 12 (from the logarithms' root mean square), within the bar of 30, being about 12 times too low at 100 °C and 19 times too high at 400. Its activation energy was 54% (0.44 eV) over the slope through those four, which misses the bar of 25%, and the other methods' were 46 to 68% over. The search was widened after the first comparison, in which HSE06 had a factor of 14 and 61%. The four are from one study, by way of a later paper's figure, of films rich in H whose ratio we took to be 1:1:1, and don't lie on one line: deuterium's slope up to 200 °C is 0.89 eV, and H's from 300 °C is 1.29. In crystalline ZnO, where we set no bar as measured slopes disagree, HSE06's diffusivity at 300 °C was about 85 times two measured ones, which traps may lower. Models of films' anneals and transistors' drift that were built on like calculations have missed their tests against measurements.", "cell": {"atoms": "In24 Ga36 Zn12 O102", "side_Å": 13.03, "film's_density_g/cm³": 5.81}, "site": "cell 1, site 162, an O that was chosen at random, apart from its cell's others", "charges": [{"charge": "+1", "start": {"hydrogen_is": "a hydroxyl", "hydrogen": [{"nearest_O_Å": 0.981, "next_O_Å": 1.86, "between_those_O_Å": 2.79, "nearest_O's_metals": "In at 2.15 Å (6 O), In at 2.24 Å (6 O), In at 2.39 Å (5 O)", "Bader_charge_e": 0.61}]}, "search": "17 relaxations at neighbouring places, 41 NEBs and 45 saddles", "hops": [{"hop": "the proton moves to another O", "saddles_on_the_way": 2, "H_moves_Å": [3.06], "film's_change": {"furthest_move": "In by 1.18 Å", "move_over_0.5_Å": "1 In and 3 O", "bonds_broken": "1 In–O and 1 Ga–O", "bonds_made": "1 Ga–O and 1 Zn–O"}, "saddle": {"its_unstable_mode_moves_most": "H", "hydrogen": [{"nearest_O_Å": 1.133, "next_O_Å": 1.3, "between_those_O_Å": 2.4, "nearest_O's_metals": "In at 2.17 Å (6 O), In at 2.21 Å (5 O), In at 2.23 Å (6 O)", "Bader_charge_e": 0.61}], "atoms_within_3.5_Å_of_the_moving_H_xyz": "H 0.00 0.00 0.00; O 0.75 -0.84 0.13; O -0.79 1.00 0.28; In 1.02 0.29 2.00; Ga -0.51 1.78 -1.35; In -0.77 -2.47 0.12; In -2.68 -0.03 0.41; O -1.66 -1.38 1.64; O 1.24 2.31 -0.86; O -0.67 0.45 -2.65; O -2.38 -1.61 -1.03; In 2.60 -1.97 0.08; O -0.38 0.13 3.41; Ga 2.73 1.45 -1.57", "imaginary_wavenumber_cm⁻¹": 511}, "end": {"hydrogen_is": "a hydroxyl", "hydrogen": [{"nearest_O_Å": 0.966, "next_O_Å": 2.59, "between_those_O_Å": 3.41, "nearest_O's_metals": "Ga at 1.86 Å (4 O), In at 2.20 Å (5 O)", "Bader_charge_e": 0.59}]}, "end_over_the_start_eV": {"r²SCAN": 0.3, "HSE06": 0.23, "DD-PBE0": 0.2, "HISS": 0.13, "HSE06, relaxed": 0.22}, "barrier_eV": {"r²SCAN": 0.68, "HSE06": 0.6, "DD-PBE0": 0.58, "HISS": 0.51, "HSE06, relaxed": 0.6}, "barrier's_range_across_methods": {"eV": 0.17, "percent_of_their_mean": 29}, "repeats": [{"method": "Exact exchange with RPA correlation in our DFT code, on r²SCAN's orbitals, with a screening cutoff of 200 eV and at the same k-point and structures. The program warns of so coarse a mesh, but in one InGaZnO₄ cell a 2×2×2 one moved a level and two barriers by under 0.01 eV (about 1% of a barrier).", "barrier_eV": 0.66}], "zero-point_change_eV": -0.06, "rates": {"100 °C": {"prefactor_THz": 16.0, "log10_of_the_rate_per_second": {"r²SCAN": 4.0, "HSE06": 5.1, "DD-PBE0": 5.4, "HISS": 6.3, "HSE06, relaxed": 5.2}, "range_in_decades": 2.3, "H's_rate_over_D's": 3.2}, "250 °C": {"prefactor_THz": 7.5, "log10_of_the_rate_per_second": {"r²SCAN": 6.3, "HSE06": 7.1, "DD-PBE0": 7.3, "HISS": 8.0, "HSE06, relaxed": 7.1}, "range_in_decades": 1.7, "H's_rate_over_D's": 2.3}, "400 °C": {"prefactor_THz": 4.9, "log10_of_the_rate_per_second": {"r²SCAN": 7.6, "HSE06": 8.2, "DD-PBE0": 8.4, "HISS": 8.9, "HSE06, relaxed": 8.2}, "range_in_decades": 1.3, "H's_rate_over_D's": 2.0}}}, {"hop": "the proton moves to another O", "saddles_on_the_way": 3, "H_moves_Å": [1.49], "film's_change": {"furthest_move": "Ga by 1.28 Å", "move_over_0.5_Å": "1 Ga and 3 O", "bonds_broken": "1 In–O, 2 Ga–O and 1 Zn–O", "bonds_made": "1 In–O, 3 Ga–O and 1 Zn–O"}, "saddle": {"its_unstable_mode_moves_most": "H", "hydrogen": [{"nearest_O_Å": 1.204, "next_O_Å": 1.33, "between_those_O_Å": 2.53, "nearest_O's_metals": "Ga at 1.95 Å (4 O), Ga at 2.01 Å (5 O), In at 2.29 Å (6 O)", "Bader_charge_e": 0.62}], "atoms_within_3.5_Å_of_the_moving_H_xyz": "H 0.00 0.00 0.00; O 0.50 0.49 -0.98; O -0.46 -0.64 1.07; O -0.46 2.28 0.76; Ga -0.88 0.21 -2.34; O -2.22 0.62 -1.22; Ga 0.81 2.44 -0.64; In 1.33 -1.71 1.53; In 1.67 -1.29 -1.84; O 2.64 -0.12 1.05; Ga -2.31 1.79 0.26; O -0.34 -1.54 -2.55; O 1.62 -2.65 -0.27; In -0.74 0.55 3.04; In -2.01 -2.21 1.31; O -2.51 1.32 2.03", "imaginary_wavenumber_cm⁻¹": 1066}, "end": {"hydrogen_is": "a hydroxyl", "hydrogen": [{"nearest_O_Å": 0.99, "next_O_Å": 2.04, "between_those_O_Å": 3.02, "nearest_O's_metals": "Ga at 1.99 Å (4 O), Ga at 2.08 Å (5 O), In at 2.35 Å (6 O)", "Bader_charge_e": 0.62}]}, "end_over_the_start_eV": {"r²SCAN": 0.67, "HSE06": 0.63, "DD-PBE0": 0.62, "HISS": 0.62, "HSE06, relaxed": 0.62}, "barrier_eV": {"r²SCAN": 0.89, "HSE06": 0.93, "DD-PBE0": 0.95, "HISS": 1.05, "HSE06, relaxed": 0.92}, "barrier's_range_across_methods": {"eV": 0.16, "percent_of_their_mean": 17}, "zero-point_change_eV": -0.13, "rates": {"100 °C": {"prefactor_THz": 1500.0, "log10_of_the_rate_per_second": {"r²SCAN": 3.2, "HSE06": 2.6, "DD-PBE0": 2.3, "HISS": 1.0, "HSE06, relaxed": 2.8}, "range_in_decades": 2.2, "H's_rate_over_D's": 4.3}, "250 °C": {"prefactor_THz": 440.0, "log10_of_the_rate_per_second": {"r²SCAN": 6.1, "HSE06": 5.7, "DD-PBE0": 5.5, "HISS": 4.5, "HSE06, relaxed": 5.8}, "range_in_decades": 1.6, "H's_rate_over_D's": 2.9}, "400 °C": {"prefactor_THz": 230.0, "log10_of_the_rate_per_second": {"r²SCAN": 7.7, "HSE06": 7.4, "DD-PBE0": 7.2, "HISS": 6.5, "HSE06, relaxed": 7.5}, "range_in_decades": 1.2, "H's_rate_over_D's": 2.3}}}, {"hop": "the proton moves to another O", "saddles_on_the_way": 4, "at_the_highest": "a rearrangement on the way", "H_moves_Å": [4.17], "film's_change": {"furthest_move": "O by 0.94 Å", "move_over_0.5_Å": "3 O and 1 In", "bonds_broken": "1 In–O and 1 Ga–O", "bonds_made": "1 Ga–O and 1 Zn–O"}, "saddle": {"its_unstable_mode_moves_most": "In", "hydrogen": [{"nearest_O_Å": 0.974, "next_O_Å": 2.33, "between_those_O_Å": 2.78, "nearest_O's_metals": "In at 2.19 Å (6 O), In at 2.23 Å (6 O)", "Bader_charge_e": 0.55}], "atoms_within_3.5_Å_of_the_moving_H_xyz": "H 0.00 0.00 0.00; O -0.07 0.09 -0.97; O 2.27 0.01 0.53; In 1.80 -1.03 -1.20; In -0.53 2.40 0.59; In -1.68 -1.42 -1.28; O -1.21 1.09 1.97; O -2.64 -0.36 0.24; O 0.04 -2.71 -1.20; Ga -2.23 -0.51 2.04; O 0.70 -2.24 2.03; O 1.44 2.69 1.23; O -2.02 2.46 -0.87; Zn 3.06 1.68 -0.02", "imaginary_wavenumber_cm⁻¹": 84}, "end": {"hydrogen_is": "a hydroxyl", "hydrogen": [{"nearest_O_Å": 0.971, "next_O_Å": 2.42, "between_those_O_Å": 3.1, "nearest_O's_metals": "Zn at 2.12 Å (5 O), In at 2.19 Å (5 O), In at 2.24 Å (6 O)", "Bader_charge_e": 0.58}]}, "end_over_the_start_eV": {"r²SCAN": 0.23, "HSE06": 0.18, "DD-PBE0": 0.17, "HISS": 0.12, "HSE06, relaxed": 0.18}, "barrier_eV": {"r²SCAN": 1.1, "HSE06": 1.1, "DD-PBE0": 1.11, "HISS": 1.14, "HSE06, relaxed": 1.09}, "barrier's_range_across_methods": {"eV": 0.05, "percent_of_their_mean": 5}, "zero-point_change_eV": 0.0, "other_saddles_that_slow_it": [{"over_r²SCAN's_highest_eV": {"r²SCAN": -0.02, "HSE06": -0.09, "DD-PBE0": -0.1, "HISS": -0.16}, "imaginary_wavenumber_cm⁻¹": 871, "zero-point_change_eV": -0.08, "prefactor_THz": {"100 °C": 100.0, "250 °C": 40.0, "400 °C": 25.0}}], "rates": {"100 °C": {"prefactor_THz": 13.0, "log10_of_the_rate_per_second": {"r²SCAN": -1.8, "HSE06": -1.7, "DD-PBE0": -1.8, "HISS": -2.3, "HSE06, relaxed": -1.6}, "range_in_decades": 0.7, "H's_rate_over_D's": 1.1}, "250 °C": {"prefactor_THz": 14.0, "log10_of_the_rate_per_second": {"r²SCAN": 2.4, "HSE06": 2.5, "DD-PBE0": 2.5, "HISS": 2.2, "HSE06, relaxed": 2.7}, "range_in_decades": 0.5, "H's_rate_over_D's": 1.3}, "400 °C": {"prefactor_THz": 15.0, "log10_of_the_rate_per_second": {"r²SCAN": 4.7, "HSE06": 4.9, "DD-PBE0": 4.8, "HISS": 4.6, "HSE06, relaxed": 5.0}, "range_in_decades": 0.4, "H's_rate_over_D's": 1.3}}, "notes": ["Its rates, and H's over D's (in r²SCAN), count the other saddle given too, while the barrier and the prefactor beside them are those of r²SCAN's highest alone. A height over it is from single points at both saddles, as the search left them, with spin tested only at a narrow gap. Relaxed HSE06 takes HSE06's."]}]}, {"charge": "−1", "start": {"hydrogen_is": "H on metal", "hydrogen": [{"nearest_O_Å": 2.327, "its_metals": "In at 1.79 Å (5 O), Ga at 1.83 Å (4 O)", "Bader_charge_e": -0.43}]}, "search": "22 relaxations at neighbouring places, 15 NEBs and 18 saddles", "ionising": "It can give electrons to the conduction band, as it becomes a hydroxyl. In r²SCAN the lowest such way found has its top 0.67 eV over the start. That is only an upper bound, and has no rate, since the band lies well over its true edge at this k-point.", "hops": [{"hop": "H moves among the metals", "saddles_on_the_way": 2, "H_moves_Å": [3.19], "film's_change": {"furthest_move": "O by 1.57 Å", "move_over_0.5_Å": "2 O", "bonds_broken": "1 In–O", "bonds_made": "1 In–O and 1 Ga–O"}, "saddle": {"its_unstable_mode_moves_most": "H", "hydrogen": [{"nearest_O_Å": 2.277, "its_metals": "Ga at 1.63 Å (4 O), Zn at 1.91 Å (4 O)", "Bader_charge_e": -0.45}], "atoms_within_3.5_Å_of_the_moving_H_xyz": "H 0.00 0.00 0.00; Ga 1.41 -0.50 0.64; Zn -1.33 0.87 -1.06; O 2.00 0.14 -1.08; O -2.27 0.28 0.56; O 0.46 -0.40 2.32; O -0.87 -0.25 -2.50; In -1.53 -1.16 1.87; O -0.74 -2.59 0.24; O -0.87 2.66 -0.26; O 2.08 -2.28 0.56; In -1.81 2.01 1.64; In 1.22 -0.08 -3.04; In -1.06 -2.42 -2.04; In 1.16 3.12 0.23; O 0.12 2.49 2.30; O 3.14 -0.09 1.50", "imaginary_wavenumber_cm⁻¹": 124}, "end": {"hydrogen_is": "H on metal", "hydrogen": [{"nearest_O_Å": 2.425, "its_metals": "In at 1.91 Å (5 O), Zn at 2.03 Å (4 O), In at 2.08 Å (6 O)", "Bader_charge_e": -0.47}]}, "end_over_the_start_eV": {"r²SCAN": 0.03, "HSE06": 0.11, "DD-PBE0": 0.14, "HISS": 0.28, "HSE06, relaxed": 0.11}, "barrier_eV": {"r²SCAN": 0.6, "HSE06": 0.69, "DD-PBE0": 0.72, "HISS": 0.84, "HSE06, relaxed": 0.69}, "barrier's_range_across_methods": {"eV": 0.23, "percent_of_their_mean": 33}, "repeats": [{"method": "Exact exchange with RPA correlation in our DFT code, on r²SCAN's orbitals, with a screening cutoff of 200 eV and at the same k-point and structures. The program warns of so coarse a mesh, but in one InGaZnO₄ cell a 2×2×2 one moved a level and two barriers by under 0.01 eV (about 1% of a barrier).", "barrier_eV": 0.69}], "zero-point_change_eV": -0.05, "rates": {"100 °C": {"prefactor_THz": 35.0, "log10_of_the_rate_per_second": {"r²SCAN": 5.4, "HSE06": 4.3, "DD-PBE0": 3.9, "HISS": 2.3, "HSE06, relaxed": 4.2}, "range_in_decades": 3.1, "H's_rate_over_D's": 1.1}, "250 °C": {"prefactor_THz": 30.0, "log10_of_the_rate_per_second": {"r²SCAN": 7.7, "HSE06": 6.8, "DD-PBE0": 6.6, "HISS": 5.4, "HSE06, relaxed": 6.8}, "range_in_decades": 2.2, "H's_rate_over_D's": 1.1}, "400 °C": {"prefactor_THz": 28.0, "log10_of_the_rate_per_second": {"r²SCAN": 8.9, "HSE06": 8.3, "DD-PBE0": 8.1, "HISS": 7.2, "HSE06, relaxed": 8.2}, "range_in_decades": 1.7, "H's_rate_over_D's": 1.1}}}, {"hop": "from H on metal to a hydroxyl", "saddles_on_the_way": 1, "H_moves_Å": [2.23], "film's_change": {"furthest_move": "O by 0.54 Å", "move_over_0.5_Å": "1 O", "bonds_broken": "1 In–O"}, "saddle": {"its_unstable_mode_moves_most": "H", "hydrogen": [{"nearest_O_Å": 1.498, "its_metals": "In at 1.74 Å (3 O)", "Bader_charge_e": -0.04}], "atoms_within_3.5_Å_of_the_moving_H_xyz": "H 0.00 0.00 0.00; O -1.49 0.16 -0.05; In 1.58 0.60 0.43; Zn -1.42 -1.53 -0.95; Zn -1.59 1.82 -1.00; In -1.74 -0.62 1.88; O 0.01 0.06 2.73; O -0.21 3.08 -0.21; O 2.17 1.93 -1.09; O -1.98 -2.37 0.73; O 2.07 -2.34 -0.60; O 1.64 2.13 1.92; O 1.27 -0.36 -3.07; O -0.56 -2.77 -2.03", "imaginary_wavenumber_cm⁻¹": 651}, "end": {"hydrogen_is": "a hydroxyl", "hydrogen": [{"nearest_O_Å": 0.999, "next_O_Å": 2.69, "between_those_O_Å": 3.09, "nearest_O's_metals": "Zn at 1.99 Å (4 O), Zn at 2.02 Å (4 O), In at 2.21 Å (5 O)", "Bader_charge_e": 0.44}], "trapped_electrons": {"of_the_highest_filled_level": "In with 3 O has 22% (and gains 0.72 e)"}}, "end_over_the_start_eV": {"r²SCAN": 0.33, "HSE06": 0.34, "DD-PBE0": 0.41, "HISS": 0.55, "HSE06, relaxed": 0.3}, "barrier_eV": {"r²SCAN": 0.82, "HSE06": 0.77, "DD-PBE0": 0.78, "HISS": 0.78, "HSE06, relaxed": 0.78}, "barrier's_range_across_methods": {"eV": 0.05, "percent_of_their_mean": 6}, "zero-point_change_eV": -0.03, "rates": {"100 °C": {"prefactor_THz": 24.0, "log10_of_the_rate_per_second": {"HSE06": 2.9, "DD-PBE0": 2.8, "HISS": 2.8, "HSE06, relaxed": 2.9}, "range_in_decades": 0.1, "H's_rate_over_D's": 2.0}, "250 °C": {"prefactor_THz": 18.0, "log10_of_the_rate_per_second": {"HSE06": 5.8, "DD-PBE0": 5.7, "HISS": 5.7, "HSE06, relaxed": 5.8}, "range_in_decades": 0.1, "H's_rate_over_D's": 1.7}, "400 °C": {"prefactor_THz": 15.0, "log10_of_the_rate_per_second": {"HSE06": 7.4, "DD-PBE0": 7.3, "HISS": 7.3, "HSE06, relaxed": 7.4}, "range_in_decades": 0.1, "H's_rate_over_D's": 1.5}}, "notes": ["At the saddle, in r²SCAN, the highest filled level lies over the conduction edge or within 0.3 eV of it, so in a larger cell the band may take its electrons.", "At the end, in r²SCAN, HSE06, HISS and relaxed HSE06, the highest filled level lies over the conduction edge or within 0.3 eV of it, so in a larger cell the band may take its electrons."]}]}], "note_on_the_runs": "A run of rough relaxations has up to four, with the time of all and the steps of the longest.", "run_times": ["rough r²SCAN relaxations of a search, in our DFT code, 11 runs (175 atoms): 51 to 376 s each on 8 vCPUs (AMD EPYC).", "rough r²SCAN bands, with their saddles and descents, in our DFT code, 56 runs (175 atoms): 184 to 3,617 s each on 8 vCPUs (AMD EPYC, Intel Xeon).", "r²SCAN saddle search and single point, in our DFT code, 6 runs (175 atoms): 197 to 800 s each on 8 vCPUs (AMD EPYC, Intel Xeon).", "single points in HSE06, DD-PBE0, HISS, with the search for lower states, in our DFT code, 10 runs (175 atoms): 42 to 104 s each on one H100.", "HSE06 saddle search and single point, in our DFT code, 5 runs (175 atoms): 30 to 43 s each on one H100.", "r²SCAN relaxation and single point, in our DFT code, 5 runs (175 atoms): 208 to 567 s each on 8 vCPUs (AMD EPYC, Intel Xeon).", "HSE06 relaxation and single point, in our DFT code, 5 runs (175 atoms): 23 to 37 s each on one H100.", "the whole cell's rough r²SCAN force constants, by finite differences, in our DFT code, 9 runs (175 atoms): 186 to 262 s each on one H100.", "single point with r²SCAN, then the RPA, in our DFT code, 4 runs (175 atoms): 97 to 100 s each on one H100.", "single points in r²SCAN, HSE06, DD-PBE0, HISS, with the search for lower states, in our DFT code, 4 runs (175 atoms): 42 s each on one H100."]}